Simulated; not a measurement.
{"formula": "AlTi2O5", "space_group": "Cmcm", "property": "vacancy", "of": {"defect": "Ti vacancy", "charge": 0}, "method": {"name": "r²SCAN+U (U = 1.4 eV on Ti) supercell, relaxed in a fixed cell", "program": "dft", "known_error": ""}, "notes": ["Only the neutral defect was calculated, though in a crystal with a gap a charged one may cost less.", "The remaining notes are on the crystal's structure and ground state.", "r²SCAN+U can choose the wrong magnetic order, or give one to a crystal that really has none.", "A U can give moments to a compound with one d electron that really has none, as it does the metal SrVO₃, and VO₂, whose ions really pair."], "caution": "The crystal's structure or ground state is in some doubt; see the notes after the results.", "values": {"formation_energy_with_its_atom_put_in_its_element_eV": null, "element_as": null, "change_of_net_moment_muB": null}, "structure": {"cell": {"a": 3.713, "b": 9.852, "c": 9.542}, "sites": [["Al", "4c", 0, 0.1889, 0.25], ["Ti", "8f", 0, 0.1312, 0.5737], ["O", "4c", 0, 0.7397, 0.25], ["O", "8f", 0, 0.0558, 0.1165], ["O", "8f", 0, 0.3128, 0.085]], "relaxed_in": "r²SCAN+U (U = 1.4 eV on Ti)", "starting_structure": "a calculated one from the Alexandria database"}, "ground_state": {"method": "r²SCAN+U", "program": "dft", "energy_above_hull_meV_per_atom": 37, "magnetic_order": "ferromagnetic", "kind_of_order_is_decided_in_this_method": false}, "notes_on_the_results": {"notes": ["Its energy isn't settled. The crystal itself has a lower form, into which the defect lets it relax. With the atom put back, the supercell of 96 atoms relaxes to 9 meV per atom under the crystal, or 0.90 eV in all. There O has moved furthest, by 0.14 Å, and to within 0.1 Å the space group is P1. It changes the moments of atoms over 5.0 Å away by up to 0.3 μB, so the supercell has left the crystal's magnetic state. It changes how the orbitals are filled over 5.0 Å away, so the supercell has left the crystal's state. In a supercell of 96 atoms that repeats every 10.5 Å, the calculation gave 3.62 eV for the vacancy, against Ti's fitted energy. The vacancy is set against the supercell relaxed without it, which lies 0.90 eV under the undistorted crystal. The cell's net moment changed by −4.00 μB. A lone vacancy's energy in this crystal may be very different, so nothing here counts as a value. A learned potential (PET-OMat) gave DFT its first guess. Ten further starting structures for DFT had a new bond or two between the vacancy's anions, or one anion moved into the empty site. One of the first kind gave the lowest form, though those anions moved apart again. Its lead over the other forms may include the crystal's own gain.", "The remaining notes are on the crystal's structure and ground state.", "The magnetic order is undecided, since the lowest states are too close to rank with confidence."]}, "run_times": {"this_property": ["The learned potential PET-OMat, relaxations of a supercell with a vacancy (95 atoms, 1 defect position): 68 s on 16 vCPUs (AMD EPYC).", "r²SCAN+U relaxation in a fixed cell, 11 runs (12 k-points, spin-polarised): from 12 min (95 atoms, 20 steps) to 69 min (95 atoms, 58 steps) on 16 vCPUs, summing to 4.6 h.", "r²SCAN+U single point, 2 runs (16 atoms, spin-polarised): 13 s (72 k-points) and 71 s (288 k-points) on 4 vCPUs (AMD EPYC 9R45).", "r²SCAN+U single point, 8 runs (95 atoms, spin-polarised): from 3.1 min (48 k-points) to 9.3 min (12 k-points) on 16 vCPUs, summing to 59 min.", "r²SCAN+U single point (96 atoms, 48 k-points, spin-polarised): 15 min on 32 vCPUs (Intel Xeon).", "r²SCAN+U relaxation in a fixed cell, with its SCF unconverged (95 atoms, 12 k-points, spin-polarised, 12 steps): 2.1 h on 16 vCPUs (Intel Xeon).", "r²SCAN+U relaxation in a fixed cell, unfinished (95 atoms, 12 k-points, spin-polarised): 5.0 h on 32 vCPUs (Intel Xeon).", "Together these used 291 vCPU-hours.", "Its runs, timed or not, include those on the perfect crystal, but not any shared ones behind its element's energy."]}}